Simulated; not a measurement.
{"formula": "Rb2S", "space_group": "P6_3/mmc", "property": "band gap", "method": {"name": "HSE06, without phonons or spin–orbit coupling, but for the values that name the coupling", "program": "dft", "known_error": "In our tests on 150 semiconductors to which it gave 1 to 4 eV, HSE06 missed the measured gap by 0.3 eV on average, and was up to about 1 eV too narrow in ionic ones."}, "notes": ["The remaining notes are on the crystal's structure and ground state.", "A real form can lie above another if it is made at high pressure or temperature. DFT can also misrank two forms, as r²SCAN puts rutile above anatase, and hcp Co above bcc."], "structure": {"cell": {"a": 5.501, "c": 7.243}, "sites": [["Rb", "2a", 0, 0, 0], ["Rb", "2c", "1/3", "2/3", 0.25], ["S", "2d", "1/3", "2/3", 0.75]], "relaxed_in": "r²SCAN+rVV10", "starting_structure": "a calculated one from the Materials Project"}, "values": {"band_gap_eV": 3.12, "gap_type": "direct", "valence_top_at": "Γ", "conduction_bottom_at": "Γ", "least_direct_gap_eV": 3.12, "band_gap_with_spin_orbit_eV": 3.12}, "ground_state": {"method": "r²SCAN+rVV10", "program": "dft", "energy_above_hull_meV_per_atom": 29, "band_gap_eV": 2.72, "magnetic_order": "none"}, "notes_on_the_results": {"notes": ["Spin–orbit coupling doesn't change the gap in r²SCAN on this structure, and so is taken not to change HSE06's.", "The remaining notes are on the crystal's structure and ground state.", "The crystal lies 29 meV per atom above another structure of this formula, a measured one (COD 9009068) in space group Fm-3m."]}, "run_times": {"this_property": ["HSE06 single point with band energies (6 atoms, 4×4×4 k-mesh, bands at 2 k-points): 12 s on 16 vCPUs (AMD EPYC).", "r²SCAN single point, 2 runs (6 atoms): 5 s (4×4×4 k-mesh) and 6 s (245 k-points) on 4 vCPUs (AMD EPYC).", "r²SCAN single point with band energies, 2 runs (6 atoms, 4×4×4 k-mesh): 5 s (bands at 3 k-points) and 7 s (bands at 48 k-points) on 4 vCPUs (AMD EPYC).", "r²SCAN+SOC single point with band energies (6 atoms, 4×4×4 k-mesh, with a search for the band edges over many further k-points): 8 s on 16 vCPUs (AMD EPYC).", "Together these used 6.9 vCPU-minutes.", "Of these, the runs added for a study of the band edges with spin–orbit coupling (methods run: r²SCAN, r²SCAN+SOC) used 3.7 vCPU-minutes.", "A calculation may also rest on runs that weren't added for it."]}}